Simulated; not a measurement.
{"formula": "Sc5NSe4", "space_group": "I4/m", "property": "relaxed structure and formation energy", "method": {"name": "r²SCAN", "program": "dft", "known_error": "On compounds other than oxides and halides in our tests, it missed measured formation enthalpies by 0.06 eV per atom and volumes by 1.6% on average. Its competing phases and elements may have used any of our builds. Put on one zero, their energies agreed within 0.13 meV per atom in nine of ten, but about one magnetic run in fifty ended in another state."}, "notes": ["A learned potential took the relaxation's first steps, and DFT finished it. No distortion of lower symmetry was looked for, except any that an order of spins or orbitals brings, so the crystal may be unstable against one.", "The hull is built from a list of measured and predicted phases of these elements, in the same method. Most of those were relaxed by a learned potential and then loosely by DFT, which in a few left the potential's cell as it was.", "In our tests the cohesive energies of 22 transition metals missed by 0.4 eV per atom on average, and a compound carries its elements' errors in proportion.", "The states at the Fermi level are averaged over about 0.1 eV.", "A label such as Sc1 counts that element's sites, in the structure's order.", "The formation energy is relative to hcp Sc (ferromagnetic in r²SCAN, unlike the real metal; the moments lower that metal by about 40 meV per Sc atom), N₂ molecules and trigonal Se.", "Our list of phases has no other structure of this formula, so none was compared."], "caution": "Some of these results are doubtful; see the notes after them.", "values": {"formation_energy_eV_per_atom": -1.798, "energy_above_hull_meV_per_atom": 107, "cohesive_energy_eV_per_atom": 5.3, "band_gap_eV": 0.0, "states_at_fermi_level_per_eV_per_atom": 0.42, "unenhanced_sommerfeld_coefficient_mJ_per_K2_per_mol_of_atoms": 0.99, "density_g_per_cm3": 4.91, "volume_Å3_per_atom": 18.75, "magnetic_order": "ferromagnetic", "kind_of_order_is_decided_in_this_method": false, "net_moment_μB_per_formula_unit": 0.41, "dimensions_of_bonding": 3, "is_polar": false, "nearest_neighbours_Å": {"Sc–N": 2.21, "Sc–Se": 2.69}, "neighbours": {"Sc1": "2 N at 2.65 Å, 4 Se at 2.69 Å and 8 Sc at 3.45 Å [ScN₂Se₄ octahedron]", "Sc2": "1 N at 2.21 Å, 5 Se at 2.70 to 3.05 Å and 4 Sc (2 at 3.12 and 2 at 3.45 Å) [ScNSe₅ octahedron, uneven bonds, angles 78 to 100°]", "N": "6 Sc (4 at 2.21 and 2 at 2.65 Å)", "Se": "6 Sc at 2.69 to 3.05 Å"}, "lowest_mixture_of_other_formulas": [{"formula": "ScSe", "space_group": "P6_3/mmc", "share_of_atoms": 0.8, "formation_energy_eV_per_atom": -1.836, "structure_is_by_analogy": true}, {"formula": "ScN", "space_group": "Fm-3m", "share_of_atoms": 0.2, "formation_energy_eV_per_atom": -2.18, "structure_is_from": "the Materials Project"}], "energy_above_that_mixture_meV_per_atom": 107}, "structure": {"cell": {"a": 8.411, "c": 5.301}, "sites": [["Sc", "2a", 0, 0, 0], ["Sc", "8h", 0.2524, 0.4139, 0], ["N", "2b", 0, 0, 0.5], ["Se", "8h", 0.0939, 0.6949, 0]], "relaxed_in": "r²SCAN", "before_relaxation": {"source": "a calculated one from the Alexandria database", "space_group": "I4/m", "cell": {"a": 8.453, "c": 5.309}, "sites": [["Sc", "2a", 0, 0, 0], ["Sc", "8h", 0.2535, 0.4127, 0], ["N", "2b", 0, 0, 0.5], ["Se", "8h", 0.0927, 0.6933, 0]]}}, "notes_on_the_results": {"notes": ["Through its 2 N and 4 Se, Sc1 shares edges with 12 Sc, and corners with 6 Sc (Sc–N/Se–Sc 168 to 180°). Through its 1 N and 5 Se, Sc2 shares edges with 12 Sc, and corners with 6 Sc (Sc–N/Se–Sc 159 to 180°).", "The ScSe in the mixture lies 33 meV per atom below a measured form, which is in space group Fm-3m (COD 1537916).", "The magnetic order is undecided, since the lowest states are too close to rank with confidence. DFT often gives a metal weak moments that the real one lacks, so this one's may not be real."]}, "run_times": {"relaxation_and_ground_state": ["The learned potential PET-MAD, first guess at the structure, which DFT may not use (10 atoms): 12 s on 4 vCPUs (AMD EPYC).", "r²SCAN single point, 6 runs (10 atoms): from 8 s (180 k-points, light settings) to 18 s (256 k-points, spin-polarised, light settings) on 4 vCPUs (Intel Xeon), summing to 85 s.", "r²SCAN single point, 7 runs (spin-polarised): from 14 s (20 atoms, 90 k-points, light settings) to 3.0 min (20 atoms, 128 k-points, light settings) on 16 vCPUs (Intel Xeon), summing to 6.1 min.", "r²SCAN relaxation, 3 runs (10 atoms, 4 steps): from 15 s (256 k-points, spin-polarised) to 55 s (500 k-points, spin-polarised) on 16 vCPUs (Intel Xeon), summing to 99 s.", "r²SCAN single point with band energies (10 atoms, 500 k-points, bands at 191 k-points, spin-polarised): 17 s on 16 vCPUs (AMD EPYC).", "Together these used 2.3 vCPU-hours."]}}